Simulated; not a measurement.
{"formula": "CoFeSe4", "space_group": "P2/m", "property": "relaxed structure and formation energy", "method": {"name": "r²SCAN+rVV10", "program": "dft", "known_error": "On layered crystals in our tests, it missed measured formation enthalpies by 0.08 eV per atom and volumes by 1.9% on average. Its competing phases and elements may have used any of our builds. Put on one zero, their energies agreed within 0.13 meV per atom in nine of ten, but about one magnetic run in fifty ended in another state."}, "notes": ["A learned potential took the relaxation's first steps, and DFT finished it. No distortion of lower symmetry was looked for, except any that an order of spins or orbitals brings, so the crystal may be unstable against one.", "The hull is built from a list of measured and predicted phases of these elements, in the same method. Most of those were relaxed by a learned potential and then loosely by DFT, which in a few left the potential's cell as it was.", "In our tests the cohesive energies of 22 transition metals missed by 0.4 eV per atom on average, and a compound carries its elements' errors in proportion.", "The states at the Fermi level are averaged over about 0.1 eV.", "A label such as Se1 counts that element's sites, in the structure's order.", "Our list of phases has no other structure of this formula, so none was compared.", "Without a U, r²SCAN+rVV10 can turn an insulating sulfide or selenide with moments into a metal, as r²SCAN did GaV₄S₈ in our tests, though most such metals had no gap in HSE06 either.", "r²SCAN+rVV10 can give a metal moments that are too large, or that the real one lacks, and can choose the wrong order."], "caution": "Some of these results are doubtful; see the notes after them.", "structure": {"cell": {"a": 5.214, "b": 3.51, "c": 6.085, "beta": 90.29}, "sites": [["Co", "1a", 0, 0, 0], ["Fe", "1f", 0, 0.5, 0.5], ["Se", "2m", 0.2462, 0, 0.3279], ["Se", "2n", 0.2431, 0.5, 0.8412]], "relaxed_in": "r²SCAN+rVV10", "before_relaxation": {"source": "a calculated one from the Alexandria database", "space_group": "P2/m", "cell": {"a": 5.424, "b": 3.432, "c": 6.097, "beta": 90.84}, "sites": [["Co", "1a", 0, 0, 0], ["Fe", "1f", 0, 0.5, 0.5], ["Se", "2m", 0.2438, 0, 0.3282], ["Se", "2n", 0.2367, 0.5, 0.8355]]}}, "values": {"formation_energy_eV_per_atom": -0.283, "energy_above_hull_meV_per_atom": 69, "cohesive_energy_eV_per_atom": 3.74, "band_gap_eV": 0.0, "states_at_fermi_level_per_eV_per_atom": 0.46, "unenhanced_sommerfeld_coefficient_mJ_per_K2_per_mol_of_atoms": 1.09, "density_g_per_cm3": 6.42, "volume_Å3_per_atom": 18.56, "magnetic_order": "antiferromagnetic", "kind_of_order_is_decided_in_this_method": true, "net_moment_μB_per_formula_unit": 0.0, "dimensions_of_bonding": 2, "is_polar": false, "nearest_neighbours_Å": {"Co–Se": 2.37, "Fe–Se": 2.42}, "neighbours": {"Co": "6 Se at 2.37 Å [CoSe₆ octahedron, angles 85 to 95°]", "Fe": "6 Se (4 at 2.42 and 2 at 2.43 Å) [FeSe₆ octahedron, angles 85 to 95°]", "Se1": "1 Co at 2.37 Å and 2 Fe at 2.42 Å", "Se2": "2 Co at 2.37 Å and 1 Fe at 2.43 Å"}, "shortest_distances_of_other_pairs_Å": {"Co–Co": 3.51, "Fe–Fe": 3.51, "Co–Fe": 3.51}, "lowest_mixture_of_other_formulas": [{"formula": "CoSe2", "space_group": "Pnnm", "share_of_atoms": 0.5, "formation_energy_eV_per_atom": -0.363, "structure_is_from": "the Materials Project"}, {"formula": "FeSe2", "space_group": "Pnnm", "share_of_atoms": 0.5, "formation_energy_eV_per_atom": -0.341, "structure_is_from": "the Materials Project"}], "energy_above_that_mixture_meV_per_atom": 69}, "notes_on_the_results": {"notes": ["Through its 6 Se, Co shares edges with 2 Co and 4 Fe. Through its 6 Se, Fe shares edges with 4 Co and 2 Fe.", "The strongest bonds, judged by their lengths, form layers, and the shortest contact between those is Se–Se at 3.30 Å.", "The formation energy is relative to ferromagnetic fcc Co (lower in r²SCAN+rVV10 than its usual form), ferromagnetic bcc Fe and trigonal Se.", "In its magnetic order, a distortion shifts atoms by up to 0.02 Å, which is averaged out in the structure that is given."]}, "run_times": {"relaxation_and_ground_state": ["The learned potential PET-OMat, first guess at the structure, which DFT may not use (6 atoms): 7 s on 4 vCPUs (AMD EPYC).", "r²SCAN+rVV10 single point, 2 runs (6 atoms): 13 s (90 k-points, spin-polarised) and 14 s (400 k-points, light settings) on 4 vCPUs (AMD EPYC).", "r²SCAN+rVV10 single point, 24 runs (spin-polarised, light settings): from 9 s (6 atoms, 400 k-points) to 37 s (24 atoms, 96 k-points) on 16 vCPUs (AMD EPYC), summing to 7.2 min.", "r²SCAN+rVV10 relaxation, 7 runs (spin-polarised): from 24 s (6 atoms, 336 k-points, 8 steps) to 91 s (24 atoms, 192 k-points, 4 steps) on 16 vCPUs (AMD EPYC), summing to 6.1 min.", "r²SCAN+rVV10 single point with band energies (24 atoms, 192 k-points, bands at 162 k-points, spin-polarised): 2.3 min on 16 vCPUs (AMD EPYC).", "Together these used 4.2 vCPU-hours."]}}